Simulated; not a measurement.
{"formula": "ThNiSn", "space_group": "F-43m", "property": "spin–orbit splittings at the band edges", "method": {"name": "r²SCAN with spin–orbit coupling", "program": "dft", "known_error": "In our tests on 11 semiconductors with no atom heavier than tellurium, r²SCAN's split-off energies were typically 5% under the measured ones (in Carrier and Wei, arXiv:cond-mat/0403409), while its gaps are usually too narrow, and its spin splittings have had only one test against measurement (Sakano et al., arXiv:1205.3005)."}, "notes": ["The bands, and so the gap, were made self-consistent with spin–orbit coupling, with no atom moved.", "Coordinates of k are in the reciprocal axes of the conventional cell.", "The remaining notes are on the crystal's structure and ground state.", "The ground state's two gaps alone don't show whether spin–orbit coupling has inverted the bands.", "In an intermetallic compound, boride, carbide or silicide of a transition metal, the gap in r²SCAN can be too wide as well as too narrow.", "With spin–orbit coupling a gap in r²SCAN is usually too narrow, unless the bands are inverted, so it needn't be nearer the real one than the gap without."], "caution": "Some of these results are doubtful; see the notes after them.", "values": {"r²SCAN_gap_without_the_coupling_eV": 0.45, "r²SCAN_gap_with_the_coupling_eV": 0.15, "valence_top_at": "X", "conduction_bottom_at": "near k = (0.66, 0, 0)", "valence_spin_splitting_meV": 0, "valence_spin_splitting_coefficient_α_eV_Å": "under 0.05", "conduction_spin_splitting_meV": 0}, "structure": {"cell": {"a": 6.561}, "sites": [["Th", "4a", 0, 0, 0], ["Ni", "4c", 0.25, 0.25, 0.25], ["Sn", "4b", 0.5, 0.5, 0.5]], "relaxed_in": "r²SCAN", "starting_structure": "a measured one from the Crystallography Open Database"}, "ground_state": {"method": "r²SCAN", "program": "dft", "energy_above_hull_meV_per_atom": 0, "magnetic_order": "none"}, "notes_on_the_results": {"notes": ["In so narrow a gap the coupling may have inverted the bands, which this calculation doesn't check.", "Without the coupling, neither edge is a threefold level that lies clear of the other bands, so no split-off energy is given.", "Spins at the valence edge: the band's two branches lie within 1 meV of each other. Near X they have no splitting that is linear in k, or one with a coefficient under 0.05 eV Å.", "Spins at the conduction edge: the band's two branches lie within 1 meV of each other. The edge is a valley away from the k-points at which time reversal makes them meet, so it has no linear coefficient. Of such points the band comes nearest to the edge at X, 93 meV higher, near which its branches part by 2αk, with α of 0.22 eV Å across [1 0 0] and next to nothing along it.", "The remaining notes are on the crystal's structure and ground state.", "Learned potentials relaxed some other structures of this formula and put them higher, and DFT didn't calculate them, so one may still be lower."]}, "run_times": {"this_property": ["r²SCAN+SOC single point with band energies (3 atoms, 6×6×6 k-mesh, with a search for the band edges over many further k-points): 14 s on 4 vCPUs (AMD EPYC)."]}}